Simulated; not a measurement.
{"formula": "Ac2IrBr", "space_group": "R-3m", "property": "relaxed structure and formation energy", "method": {"name": "r²SCAN+rVV10", "program": "our DFT code", "known_error": "On compounds with a large volume per atom in our tests, it missed measured formation enthalpies by 0.06 eV per atom and volumes by 1.7% on average."}, "notes": ["A learned potential took the relaxation's first steps, and DFT finished it. No distortion of lower symmetry was looked for, except any that an order of spins or orbitals brings, so the crystal may be unstable against one.", "The values with spin–orbit coupling rest on a further run, with no atom moved. All the others leave it out. In our tests on six compounds, our DFT code and VASP differed by 0.01 eV per atom on average in the coupling's effect on the formation energy.", "The hull is built from a list of measured and predicted phases of these elements, in the same method. Most of those were relaxed by a learned potential and then loosely by DFT, which in a few left the potential's cell as it was.", "In our tests the cohesive energies of 22 transition metals missed by 0.4 eV per atom on average, and a compound carries its elements' errors in proportion.", "The states at the Fermi level are averaged over about 0.1 eV.", "The formation energy is relative to fcc Ac, fcc Ir and solid Br₂.", "Our list of phases has no other structure of this formula, so none was compared.", "Actinium has no stable isotope, so this crystal is radioactive."], "structure": {"cell": {"a": 4.321, "c": 24.405}, "sites": [["Ac", "6c", 0, 0, 0.2679], ["Ir", "3a", 0, 0, 0], ["Br", "3b", 0, 0, 0.5]], "relaxed_in": "r²SCAN+rVV10", "before_relaxation": {"source": "a calculated one from the Alexandria database", "space_group": "R-3m", "cell": {"a": 4.366, "c": 24.738}, "sites": [["Ac", "6c", 0, 0, 0.2689], ["Ir", "3a", 0, 0, 0], ["Br", "3b", 0, 0, 0.5]]}}, "values": {"formation_energy_eV_per_atom": -1.339, "energy_above_hull_meV_per_atom": 0, "cohesive_energy_eV_per_atom": 5.53, "band_gap_eV": 0.0, "states_at_fermi_level_per_eV_per_atom": 0.26, "unenhanced_sommerfeld_coefficient_mJ_per_K2_per_mol_of_atoms": 0.6, "density_g_per_cm3": 9.17, "volume_Å3_per_atom": 32.88, "magnetic_order": "none", "formation_energy_with_spin_orbit_eV_per_atom": -1.306, "band_gap_with_spin_orbit_eV": 0.0, "states_at_fermi_level_with_spin_orbit_per_eV_per_atom": 0.26, "dimensions_of_bonding": 3, "is_polar": false, "nearest_neighbours_Å": {"Ac–Ir": 2.96, "Ac–Br": 3.51}, "neighbours": {"Ac": "3 Ir at 2.96 Å and 3 Br at 3.51 Å", "Ir": "6 Ac at 2.96 Å [octahedron, angles 86 to 94°]", "Br": "6 Ac at 3.51 Å [BrAc₆ octahedron, angles 76 to 104°]"}, "lowest_mixture_of_other_formulas": [{"formula": "Ac3IrBr3", "space_group": "I4_132", "share_of_atoms": 0.525, "formation_energy_eV_per_atom": -1.655, "structure_is_by_analogy": true}, {"formula": "Ac5Ir3", "space_group": "C2/c", "share_of_atoms": 0.4, "formation_energy_eV_per_atom": -0.621, "structure_is_by_analogy": true}, {"formula": "AcIrBr", "space_group": "R-3m", "share_of_atoms": 0.075, "formation_energy_eV_per_atom": -1.447, "structure_is_by_analogy": true}], "energy_above_that_mixture_meV_per_atom": -114}, "notes_on_the_results": {"notes": ["Through its 3 Br, Ac shares edges with 3 Ac, and corners with 9 Ac (Ac–Br–Ac 76 to 180°). That count leaves out Ir.", "The relaxed crystal is itself among the listed phases, one from Alexandria.", "No lower state came from starting with parallel spins.", "It has no gap, as the valence and conduction bands overlap, by at least 0.61 eV.", "With spin–orbit coupling it has no gap, as the valence and conduction bands overlap by at least 0.51 eV. Without it there is none, as they overlap by at least 0.61 eV. The two overlaps come from different k-points, so a change in them needn't all be the coupling's."]}, "run_times": {"relaxation_and_ground_state": ["The learned potential PET-MAD, first guess at the structure, which DFT may not use (4 atoms): 15 s on 4 vCPUs (AMD EPYC).", "Our DFT code, r²SCAN+rVV10 single point, 4 runs (4 atoms): from 13 s (256 k-points, light settings) to 43 s (256 k-points, spin-polarised, light settings) on 4 vCPUs (Intel Xeon), summing to 1.8 min.", "Our DFT code, r²SCAN+rVV10 relaxation (4 atoms, 338 k-points, 9 steps): 2.7 min on 4 vCPUs (Intel Xeon).", "Our DFT code, r²SCAN+rVV10 relaxation (4 atoms, 2,025 k-points, 8 steps): 80 s on 16 vCPUs (Intel Xeon).", "Our DFT code, r²SCAN+rVV10 single point with band energies, 2 runs (4 atoms, 392 k-points): 22 s (bands at 22 k-points) and 59 s (bands at 180 k-points) on 4 vCPUs (Intel Xeon).", "Our DFT code, r²SCAN+rVV10 single point with band energies (4 atoms, 392 k-points, bands at 612 k-points): 13 s on 16 vCPUs (AMD EPYC).", "Our DFT code, r²SCAN+rVV10 single point with density of states (4 atoms, 1,323 k-points): 15 s on 16 vCPUs (Intel Xeon).", "Our DFT code, r²SCAN+rVV10+SOC single point with density of states (4 atoms, 1,323 k-points): 88 s on 16 vCPUs (Intel Xeon).", "Our DFT code, r²SCAN+rVV10+SOC single point with band energies (4 atoms, 1,323 k-points, bands at 11 k-points): 47 s on 16 vCPUs (Intel Xeon).", "Together these used 89 vCPU-minutes."]}}